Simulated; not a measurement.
{"formula": "Sr2Ca2Ag15", "space_group": "R-3m", "property": "plasma frequency and Fermi velocity", "method": {"name": "r²SCAN", "program": "The DFT code and BoltzTraP2 26.3.1", "known_error": "In our tests on 28 metals, its plasma frequencies missed the measured ones by 13% in the median and were mostly too high, most of all in the magnets Fe and FeSn, at 1.7 and 2.6 times the measured."}, "notes": ["BoltzTraP2 interpolated the bands from 9205 irreducible k-points. The sums over the Fermi surface are at 300 K, without spin–orbit coupling. The plasma frequency is Drude's, unscreened. All electrons are taken to have one mean free path λ, which isn't calculated. Correlations that make electrons heavier are left out."], "structure": {"cell": {"a": 9.75, "c": 14.62}, "sites": [["Sr", "6c", 0, 0, 0.3547], ["Ca", "6c", 0, 0, 0.1063], ["Ag", "9d", 0.5, 0, 0.5], ["Ag", "18f", 0.3009, 0, 0], ["Ag", "18h", 0.1636, 0.8364, 0.4848]], "relaxed_in": "r²SCAN", "starting_structure": "a calculated one from the Alexandria database"}, "values": {"plasma_frequency_eV": 4.79, "rms_fermi_velocity_1e5_m_per_s": 7.03, "resistivity_times_mean_free_path_1e-16_ohm_m2": 15.9, "lowest_plasma_frequency_eV": 4.69, "highest_plasma_frequency_eV": 4.84, "resistivity_times_mean_free_path_along_best_axis_1e-16_ohm_m2": 15.4, "resistivity_times_mean_free_path_along_worst_axis_1e-16_ohm_m2": 17.1}, "ground_state": {"method": "r²SCAN", "program": "dft", "energy_above_hull_meV_per_atom": 56, "magnetic_order": "none"}, "notes_on_the_results": {"notes": ["The plasma frequency is 4.84 eV in the ab plane and 4.69 along c, with a root mean square of 4.79. On their own k-mesh, these sums have 0.38 states per eV and atom at the Fermi level.", "The resistivity times λ is 15.4 × 10⁻¹⁶ Ω m² in the ab plane and 17.1 along c, with a harmonic mean of 15.9."]}, "run_times": {"this_property": ["r²SCAN single point with band energies, 35 runs (19 atoms, 112 k-points): from 27 s (bands at 31 k-points) to 5.0 min (bands at 320 k-points) on 16 vCPUs, summing to 74 min.", "BoltzTraP2, band interpolation and Boltzmann transport, 5 runs (19 atoms): from 3 s (7 bands, 31 irreducible k-points) to 16 s (8 bands, 1,248 irreducible k-points) on 4 vCPUs (AMD EPYC), summing to 37 s.", "BoltzTraP2, band interpolation and Boltzmann transport, 2 runs (19 atoms, 8 bands): 45 s (3,266 irreducible k-points) and 5.4 min (9,205 irreducible k-points) on 32 vCPUs.", "Together these used 23 vCPU-hours."]}}